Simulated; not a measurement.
{"formula": "Al4SnSe7", "space_group": "Pc", "property": "point defect", "of": {"defect": "Sb on Sn's site"}, "method": {"name": "HSE06 supercell at one k-point, with the atoms held where r²SCAN+rVV10 left them after a search in PBEsol, and corrected for its size", "program": "VASP 6.6.1, with our DFT code for the band gap and the permittivities, and pydefect 0.10.1 for the correction"}, "notes": ["Charges from +1 to −3 were calculated, in a supercell of 48 atoms whose images lie 10.1 Å apart. There, at one mean-value k-point, away from Γ, VASP relaxed 20 defect structures with PBEsol, and then, with r²SCAN+rVV10, the best at each charge that the defect held. A relaxation stops, often at its first step in the second functional, once it is predicted to gain under 4 meV more in the first or 8 meV in the second, and that gain is counted. One that runs out of steps may have up to 50 meV left. The size correction (after Kumagai and Oba) uses a static permittivity of 7.3 to 19.4 by axis.", "Only the nearest neighbours are listed, so longer bonds may be left out.", "The remaining notes are on the crystal's structure and ground state.", "The gap in r²SCAN+rVV10 is typically 20 to 30% too narrow, by our tests."], "caution": "Some of these results are doubtful; see the notes after them.", "structure": {"cell": {"a": 7.597, "b": 6.685, "c": 13.022, "beta": 106.45}, "sites": [["Al", "2a", 0, 0.0598, 0], ["Al", "2a", 0.2489, 0.4235, 0.5067], ["Al", "2a", 0.3708, 0.2467, 0.2404], ["Al", "2a", 0.5041, 0.0722, 0.0025], ["Sn", "2a", 0.8457, 0.3657, 0.1917], ["Se", "2a", 0.0914, 0.0582, 0.1922], ["Se", "2a", 0.2144, 0.2437, 0.9266], ["Se", "2a", 0.3669, 0.4165, 0.693], ["Se", "2a", 0.4807, 0.2654, 0.4364], ["Se", "2a", 0.6058, 0.053, 0.1946], ["Se", "2a", 0.7304, 0.2618, 0.9534], ["Se", "2a", 0.958, 0.2732, 0.4354]], "relaxed_in": "r²SCAN+rVV10", "starting_structure": "a guess, made by putting other elements into another crystal's structure, and relaxing or resizing it with learned potentials"}, "values": {"host_band_gap_eV": 3.21, "stable_charges": [1, -1, -3], "transition_levels": [{"charges": "+1/-1", "above_valence_band_eV": 1.96, "below_conduction_band_eV": 1.25}, {"charges": "-1/-3", "above_valence_band_eV": 2.79, "below_conduction_band_eV": 0.42}]}, "ground_state": {"method": "r²SCAN+rVV10", "program": "our DFT code", "energy_above_hull_meV_per_atom": 0, "magnetic_order": "none"}, "notes_on_the_results": {"notes": ["VASP then ran HSE06 on five of the defect's structures and on the perfect cell, with the atoms held. Those are the states that were stable in r²SCAN or might become so, and the hybrid hasn't tested any other charge. The valence-band top is the perfect cell's highest level, moved by r²SCAN's step from its k-point to the true top, and the gap of 3.2 eV is HSE06's by our DFT code. These values leave out spin–orbit coupling, which narrows the ground state's gap by 0.07 eV.", "As the Fermi level rises through the gap, the defect's charge goes from +1 to −1, then −3. (+1/−1) lies 1.96 eV above the valence-band top and 1.25 eV below the conduction-band bottom. It takes more than one electron at once (negative U), and there the charge 0 lies 0.19 eV higher. (−1/−3) lies 2.79 eV above the valence-band top and 0.42 eV below the conduction-band bottom. It takes more than one electron at once (negative U), and there the charge −2 lies 0.13 eV higher.", "Counting from the valence-band top, the study from r²SCAN+rVV10's energies, in the same gap, has (+1/−1) at 1.91 eV; (−1/−3) at 2.72 eV.", "At a charge of +1, it has 4 Se at 2.65 to 2.94 Å, where Sn had 4 Se at 2.78 to 3.11 Å, and lies 0.3 Å off the site. At a charge of −1, it has 2 Se at 2.67 to 2.74 Å and 2 Al at 2.80 to 3.19 Å, where Sn had 4 Se at 2.78 to 3.11 Å (of which 2 Se are now 3.83 to 4.29 Å away), and lies 1.5 Å off the site. At a charge of −3, it has 2 Al at 2.61 to 2.76 Å and 1 Se at 2.69 Å, where Sn had 4 Se at 2.78 to 3.11 Å (of which 3 Se are now 3.79 to 3.96 Å away), and lies 1.7 Å off the site, and one Se atom has moved 1.1 Å away from the defect's site.", "At a charge of −3 at least one starting structure didn't settle, or rearranged the whole cell, and is left out.", "HSE06 often makes so wide a gap too narrow, by a few tenths of an eV or, in the widest, by over 2 eV, so levels may lie further from one edge or both than is given, and one just inside the true gap may be missed."], "on_the_method": {"known_error": "Twenty donors' levels were 0.13 eV from measured ones on average, but the eight deeper than 0.1 eV were 0.3 off and the worst 1.2."}}, "run_times": {"this_property": ["Our DFT code, r²SCAN single point (24 atoms, 18 k-points): 26 s on 4 vCPUs (AMD EPYC).", "Our DFT code, r²SCAN single point (24 atoms, 72 k-points): 26 s on 16 vCPUs (AMD EPYC).", "Our DFT code, r²SCAN single point with band energies, 5 runs (24 atoms): from 15 s (18 k-points, bands at 8 k-points) to 51 s (18 k-points, bands at 69 k-points) on 16 vCPUs (AMD EPYC), summing to 2.4 min.", "Our DFT code, HSE06 single point with band energies (24 atoms, 18 k-points, bands at 5 k-points): 4.8 min on 32 vCPUs (AMD EPYC).", "Our DFT code, r²SCAN DFPT Γ-point phonons, permittivity and Born charges with their ground state (24 atoms, 18 k-points, further k-points of its own for the field's response): 2.7 min on 16 vCPUs (AMD EPYC).", "Our DFT code, r²SCAN DFPT Γ-point phonons with their ground state (24 atoms, 60 k-points): 3.5 min on 16 vCPUs (AMD EPYC).", "pydefect, finite-size charge corrections, 25 runs: 2 to 3 s each on 4 vCPUs, summing to 53 s.", "Its runs, timed or not, include those on the perfect crystal, and the semilocal search for the defect's structures."]}}